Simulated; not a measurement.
{"material": "amorphous Sr₀.₇Si₀.₃O₁.₃ on GaN", "family": "amorphous insulators on GaN and silicon carbide", "design": {"channel": "GaN", "host": "Sr", "guest": "Si", "share": 0.3, "nitrogen": 0}, "what": "one periodic stack of amorphous Sr₀.₇Si₀.₃O₁.₃ and GaN(0001), with two interfaces", "formula": "Ga120Sr35H18N120O74Si15", "method": "Quenched from the melt with the learned potential PET-MAD, and partly relaxed in r²SCAN with the channel's inner planes held. The barriers use this stack's line-up, HSE06 edges for the channel, and dielectric-dependent PBE0 edges for the vibrating glass. The channel is two mirrored halves, whose backs are capped with hydrogen and face each other across a gap.", "check_against_measurements": {"summary": "Barriers for holes were compared with 18 photoemission values from three groups, mostly of simple oxides on GaN. A change of insulator within one group's values was 0.63 eV off, against 1.03 eV for predicting no change, but among the metal oxides alone it was hardly better than predicting no change. Barriers for electrons failed the same check (1.6 eV off, no better than no change), and oxynitrides, the interface's own dipole and the other properties are unchecked.", "properties": {"barrier for holes": {"bar": "missed, with an error in a change of 0.63 eV, where 0.5 was allowed and predicting no change gives 1.03", "least_change_taken_as_resolved": "0.65 eV"}}, "failed": {"barrier for electrons": "an error in a change of 1.63 eV, against a bar of 0.50 and 1.60 for predicting no change"}}, "known_limit": "Against 12 measured cases on GaN and SiC, ten of this method's conduction edges were within about 0.8 eV, as often high as low. MgO's was about 3 eV too low, and that of an oxide of Al and Ti 1.5 eV too high. So a change in the barrier for electrons between insulators was no better than predicting none.", "caveats": ["By our own rule, a cell is partly crystallised if its cations' strongest Bragg peak is over half a perfect crystal's. Glassy ones have 0.15 to 0.4 of it, and some lie between.", "The hybrid's gaps of these glasses can miss those of real films by about 2 eV either way. Silica's is 9.9 eV against a measured 8.9 (Afanas'ev and Stesmans, 2000), and MgO's barriers on GaN are 2.3 eV for holes and 0.1 for electrons, against a measured 1.2 and 2.8 (Supardan and colleagues, 2019)."], "quench_ps": 13.8, "partly_crystallised": false, "strongest_bragg_peak_of_the_cations": 0.159, "barriers_ev": {"electrons": 1.634, "holes": 0.975}, "r2scan_gap_at_one_k_point_ev": 1.892, "largest_force_left_ev_angstrom": 0.062, "structure_from_learned_potential": {"lattice_angstrom": [[9.567, 5.524, 0.0], [-9.567, 5.524, 0.0], [0.0, 0.0, 52.389]], "sites_fractional": [["Ga", 0.0088, 0.5008, 0.5345], ["Ga", 0.1641, 0.8298, 0.5333], ["Ga", 0.0036, 0.9952, 0.5391], ["Ga", 0.1673, 0.329, 0.5343], ["Ga", 0.3379, 0.6661, 0.5354], ["Ga", 0.3345, 0.1649, 0.5351], ["Ga", 0.4994, 0.4945, 0.5363], ["Ga", 0.6744, 0.8315, 0.5389], ["Ga", 0.502, 0.9987, 0.5366], ["Ga", 0.6786, 0.3484, 0.5352], ["Ga", 0.8173, 0.6405, 0.534], ["Ga", 0.8326, 0.1741, 0.5356], ["N", 0.1739, 0.6677, 0.5219], ["N", 0.3341, 0.9986, 0.5238], ["N", 0.1664, 0.1608, 0.5232], ["N", 0.3351, 0.4986, 0.5233], ["N", 0.5072, 0.8335, 0.5248], ["N", 0.5017, 0.3311, 0.5233], ["N", 0.6627, 0.6616, 0.5235], ["N", 0.8374, 0.0046, 0.5259], ["N", 0.6632, 0.1696, 0.5236], ["N", 0.8464, 0.4965, 0.5202], ["N", 0.9893, 0.8209, 0.5245], ["N", 0.0042, 0.3327, 0.523], ["Ga", 0.1675, 0.6663, 0.4854], ["Ga", 0.3343, 0.0004, 0.4861], ["Ga", 0.166, 0.1651, 0.4862], ["Ga", 0.3339, 0.5001, 0.4861], ["Ga", 0.5015, 0.8334, 0.4869], ["Ga", 0.5003, 0.3333, 0.4861], ["Ga", 0.6656, 0.6664, 0.4863], ["Ga", 0.8342, 0.0005, 0.4875], ["Ga", 0.666, 0.1672, 0.4863], ["Ga", 0.835, 0.4996, 0.4844], ["Ga", 0.9979, 0.832, 0.4866], ["Ga", 0.0004, 0.3333, 0.4858], ["N", 0.0, 0.5, 0.4738], ["N", 0.1667, 0.8333, 0.4738], ["N", 0.0, 0.0, 0.4738], ["N", 0.1667, 0.3333, 0.4738], ["N", 0.3333, 0.6667, 0.4738], ["N", 0.3333, 0.1667, 0.4738], ["N", 0.5, 0.5, 0.4738], ["N", 0.6667, 0.8333, 0.4738], ["N", 0.5, 0.0, 0.4738], ["N", 0.6667, 0.3333, 0.4738], ["N", 0.8333, 0.6667, 0.4738], ["N", 0.8333, 0.1667, 0.4738], ["Ga", 0.0, 0.5, 0.4364], ["Ga", 0.1667, 0.8333, 0.4364], ["Ga", 0.0, 0.0, 0.4364], ["Ga", 0.1667, 0.3333, 0.4364], ["Ga", 0.3333, 0.6667, 0.4364], ["Ga", 0.3333, 0.1667, 0.4364], ["Ga", 0.5, 0.5, 0.4364], ["Ga", 0.6667, 0.8333, 0.4364], ["Ga", 0.5, 0.0, 0.4364], ["Ga", 0.6667, 0.3333, 0.4364], ["Ga", 0.8333, 0.6667, 0.4364], ["Ga", 0.8333, 0.1667, 0.4364], ["N", 0.1667, 0.6667, 0.4242], ["N", 0.3333, 1.0, 0.4242], ["N", 0.1667, 0.1667, 0.4242], ["N", 0.3333, 0.5, 0.4242], ["N", 0.5, 0.8333, 0.4242], ["N", 0.5, 0.3333, 0.4242], ["N", 0.6667, 0.6667, 0.4242], ["N", 0.8333, 1.0, 0.4242], ["N", 0.6667, 0.1667, 0.4242], ["N", 0.8333, 0.5, 0.4242], ["N", 0.0, 0.8333, 0.4242], ["N", 1.0, 0.3333, 0.4242], ["Ga", 0.1667, 0.6667, 0.3868], ["Ga", 0.3333, 1.0, 0.3868], ["Ga", 0.1667, 0.1667, 0.3868], ["Ga", 0.3333, 0.5, 0.3868], ["Ga", 0.5, 0.8333, 0.3868], ["Ga", 0.5, 0.3333, 0.3868], ["Ga", 0.6667, 0.6667, 0.3868], ["Ga", 0.8333, 1.0, 0.3868], ["Ga", 0.6667, 0.1667, 0.3868], ["Ga", 0.8333, 0.5, 0.3868], ["Ga", 0.0, 0.8333, 0.3868], ["Ga", 1.0, 0.3333, 0.3868], ["N", 0.0, 0.5, 0.3746], ["N", 0.1667, 0.8333, 0.3746], ["N", 0.0, 0.0, 0.3746], ["N", 0.1667, 0.3333, 0.3746], ["N", 0.3333, 0.6667, 0.3746], ["N", 0.3333, 0.1667, 0.3746], ["N", 0.5, 0.5, 0.3746], ["N", 0.6667, 0.8333, 0.3746], ["N", 0.5, 0.0, 0.3746], ["N", 0.6667, 0.3333, 0.3746], ["N", 0.8333, 0.6667, 0.3746], ["N", 0.8333, 0.1667, 0.3746], ["Ga", 0.0, 0.5, 0.3373], ["Ga", 0.1667, 0.8333, 0.3373], ["Ga", 0.0, 0.0, 0.3373], ["Ga", 0.1667, 0.3333, 0.3373], ["Ga", 0.3333, 0.6667, 0.3373], ["Ga", 0.3333, 0.1667, 0.3373], ["Ga", 0.5, 0.5, 0.3373], ["Ga", 0.6667, 0.8333, 0.3373], ["Ga", 0.5, 0.0, 0.3373], ["Ga", 0.6667, 0.3333, 0.3373], ["Ga", 0.8333, 0.6667, 0.3373], ["Ga", 0.8333, 0.1667, 0.3373], ["N", 0.1667, 0.6667, 0.325], ["N", 0.3333, 1.0, 0.325], ["N", 0.1667, 0.1667, 0.325], ["N", 0.3333, 0.5, 0.325], ["N", 0.5, 0.8333, 0.325], ["N", 0.5, 0.3333, 0.325], ["N", 0.6667, 0.6667, 0.325], ["N", 0.8333, 1.0, 0.325], ["N", 0.6667, 0.1667, 0.325], ["N", 0.8333, 0.5, 0.325], ["N", 0.0, 0.8333, 0.325], ["N", 1.0, 0.3333, 0.325], ["H", 0.3333, 1.0, 0.3056], ["H", 0.1667, 0.1667, 0.3056], ["H", 0.3333, 0.5, 0.3056], ["H", 0.5, 0.8333, 0.3056], ["H", 0.6667, 0.6667, 0.3056], ["H", 0.6667, 0.1667, 0.3056], ["H", 0.8333, 0.5, 0.3056], ["H", 0.0, 0.8333, 0.3056], ["H", 1.0, 0.3333, 0.3056], ["Ga", 0.9802, 0.491, 0.0019], ["Ga", 0.1654, 0.8313, 0.9981], ["Ga", 0.0026, 0.0228, 0.0025], ["Ga", 0.1502, 0.3188, 0.0033], ["Ga", 0.3263, 0.6608, 0.0084], ["Ga", 0.3258, 0.1599, 0.9987], ["Ga", 0.4921, 0.4888, 0.9965], ["Ga", 0.6572, 0.8304, 0.9965], ["Ga", 0.5054, 0.0144, 0.998], ["Ga", 0.6919, 0.3417, 0.9998], ["Ga", 0.8301, 0.6788, 0.9984], ["Ga", 0.8504, 0.1755, 0.0002], ["N", 0.1563, 0.6596, 0.0122], ["N", 0.3322, 0.9967, 0.0117], ["N", 0.174, 0.1713, 0.0156], ["N", 0.3254, 0.4909, 0.0116], ["N", 0.4925, 0.8346, 0.0111], ["N", 0.5065, 0.3273, 0.0093], ["N", 0.6544, 0.6634, 0.0105], ["N", 0.8218, 0.9938, 0.0122], ["N", 0.6762, 0.1685, 0.012], ["N", 0.8321, 0.5183, 0.0143], ["N", 0.0026, 0.8468, 0.0104], ["N", 0.0005, 0.3414, 0.0153], ["Ga", 0.1629, 0.6662, 0.0503], ["Ga", 0.3333, 0.9996, 0.0487], ["Ga", 0.1681, 0.1663, 0.0514], ["Ga", 0.3335, 0.4965, 0.0501], ["Ga", 0.5028, 0.837, 0.0494], ["Ga", 0.5011, 0.3322, 0.0479], ["Ga", 0.6652, 0.6662, 0.0481], ["Ga", 0.8309, 0.9986, 0.0494], ["Ga", 0.6679, 0.167, 0.0493], ["Ga", 0.8322, 0.5023, 0.0504], ["Ga", 0.0001, 0.8346, 0.0485], ["Ga", 0.9995, 0.3339, 0.0513], ["N", 0.0, 0.5, 0.0618], ["N", 0.1667, 0.8333, 0.0618], ["N", 0.0, 0.0, 0.0618], ["N", 0.1667, 0.3333, 0.0618], ["N", 0.3333, 0.6667, 0.0618], ["N", 0.3333, 0.1667, 0.0618], ["N", 0.5, 0.5, 0.0618], ["N", 0.6667, 0.8333, 0.0618], ["N", 0.5, 0.0, 0.0618], ["N", 0.6667, 0.3333, 0.0618], ["N", 0.8333, 0.6667, 0.0618], ["N", 0.8333, 0.1667, 0.0618], ["Ga", 0.0, 0.5, 0.0991], ["Ga", 0.1667, 0.8333, 0.0991], ["Ga", 0.0, 0.0, 0.0991], ["Ga", 0.1667, 0.3333, 0.0991], ["Ga", 0.3333, 0.6667, 0.0991], ["Ga", 0.3333, 0.1667, 0.0991], ["Ga", 0.5, 0.5, 0.0991], ["Ga", 0.6667, 0.8333, 0.0991], ["Ga", 0.5, 0.0, 0.0991], ["Ga", 0.6667, 0.3333, 0.0991], ["Ga", 0.8333, 0.6667, 0.0991], ["Ga", 0.8333, 0.1667, 0.0991], ["N", 0.1667, 0.6667, 0.1114], ["N", 0.3333, 1.0, 0.1114], ["N", 0.1667, 0.1667, 0.1114], ["N", 0.3333, 0.5, 0.1114], ["N", 0.5, 0.8333, 0.1114], ["N", 0.5, 0.3333, 0.1114], ["N", 0.6667, 0.6667, 0.1114], ["N", 0.8333, 1.0, 0.1114], ["N", 0.6667, 0.1667, 0.1114], ["N", 0.8333, 0.5, 0.1114], ["N", 0.0, 0.8333, 0.1114], ["N", 1.0, 0.3333, 0.1114], ["Ga", 0.1667, 0.6667, 0.1487], ["Ga", 0.3333, 1.0, 0.1487], ["Ga", 0.1667, 0.1667, 0.1487], ["Ga", 0.3333, 0.5, 0.1487], ["Ga", 0.5, 0.8333, 0.1487], ["Ga", 0.5, 0.3333, 0.1487], ["Ga", 0.6667, 0.6667, 0.1487], ["Ga", 0.8333, 1.0, 0.1487], ["Ga", 0.6667, 0.1667, 0.1487], ["Ga", 0.8333, 0.5, 0.1487], ["Ga", 0.0, 0.8333, 0.1487], ["Ga", 1.0, 0.3333, 0.1487], ["N", 0.0, 0.5, 0.1609], ["N", 0.1667, 0.8333, 0.1609], ["N", 0.0, 0.0, 0.1609], ["N", 0.1667, 0.3333, 0.1609], ["N", 0.3333, 0.6667, 0.1609], ["N", 0.3333, 0.1667, 0.1609], ["N", 0.5, 0.5, 0.1609], ["N", 0.6667, 0.8333, 0.1609], ["N", 0.5, 0.0, 0.1609], ["N", 0.6667, 0.3333, 0.1609], ["N", 0.8333, 0.6667, 0.1609], ["N", 0.8333, 0.1667, 0.1609], ["Ga", 0.0, 0.5, 0.1983], ["Ga", 0.1667, 0.8333, 0.1983], ["Ga", 0.0, 0.0, 0.1983], ["Ga", 0.1667, 0.3333, 0.1983], ["Ga", 0.3333, 0.6667, 0.1983], ["Ga", 0.3333, 0.1667, 0.1983], ["Ga", 0.5, 0.5, 0.1983], ["Ga", 0.6667, 0.8333, 0.1983], ["Ga", 0.5, 0.0, 0.1983], ["Ga", 0.6667, 0.3333, 0.1983], ["Ga", 0.8333, 0.6667, 0.1983], ["Ga", 0.8333, 0.1667, 0.1983], ["N", 0.1667, 0.6667, 0.2105], ["N", 0.3333, 1.0, 0.2105], ["N", 0.1667, 0.1667, 0.2105], ["N", 0.3333, 0.5, 0.2105], ["N", 0.5, 0.8333, 0.2105], ["N", 0.5, 0.3333, 0.2105], ["N", 0.6667, 0.6667, 0.2105], ["N", 0.8333, 1.0, 0.2105], ["N", 0.6667, 0.1667, 0.2105], ["N", 0.8333, 0.5, 0.2105], ["N", 0.0, 0.8333, 0.2105], ["N", 1.0, 0.3333, 0.2105], ["H", 0.3333, 1.0, 0.23], ["H", 0.1667, 0.1667, 0.23], ["H", 0.3333, 0.5, 0.23], ["H", 0.5, 0.8333, 0.23], ["H", 0.6667, 0.6667, 0.23], ["H", 0.6667, 0.1667, 0.23], ["H", 0.8333, 0.5, 0.23], ["H", 0.0, 0.8333, 0.23], ["H", 1.0, 0.3333, 0.23], ["Sr", 0.8911, 0.6231, 0.5942], ["O", 0.971, 0.0289, 0.6497], ["O", 0.2634, 0.6313, 0.9169], ["O", 0.5365, 0.9014, 0.7328], ["Sr", 0.8756, 0.9833, 0.6015], ["O", 0.2431, 0.6871, 0.8081], ["O", 0.2758, 0.0307, 0.8643], ["O", 0.1556, 0.7845, 0.9644], ["O", 0.1521, 0.2793, 0.8588], ["O", 0.6088, 0.8545, 0.8399], ["Sr", 0.469, 0.2176, 0.9389], ["Si", 0.1809, 0.6793, 0.5798], ["O", 0.3456, 0.7285, 0.8708], ["O", 0.2663, 0.2738, 0.7697], ["Sr", 0.6238, 0.6292, 0.9376], ["O", 0.8319, 0.989, 0.8077], ["Si", 0.2149, 0.4961, 0.6769], ["O", 0.453, 0.4606, 0.5716], ["Sr", 0.5455, 0.6544, 0.6018], ["O", 0.6692, 0.4099, 0.8702], ["O", 0.6993, 0.8123, 0.5726], ["O", 0.968, 0.8202, 0.624], ["O", 0.4868, 0.6187, 0.8969], ["Si", 0.0144, 0.9047, 0.6507], ["O", 0.7084, 0.6136, 0.819], ["Si", 0.7246, 0.3766, 0.8971], ["O", 0.8126, 0.368, 0.6128], ["O", 0.3108, 0.3168, 0.6121], ["O", 0.6674, 0.0192, 0.6748], ["O", 0.6786, 0.4409, 0.9214], ["Sr", 0.1057, 0.5746, 0.7641], ["O", 0.5018, 0.0006, 0.5715], ["Si", 0.3021, 0.43, 0.7782], ["O", 0.1575, 0.6781, 0.61], ["Sr", 0.0742, 0.1849, 0.817], ["Sr", 0.6584, 0.136, 0.7114], ["O", 0.658, 0.206, 0.9014], ["O", 0.1115, 0.4982, 0.7003], ["O", 0.9783, 0.624, 0.8006], ["Sr", 0.1559, 0.2799, 0.727], ["O", 0.3409, 0.191, 0.5712], ["O", 0.1851, 0.9802, 0.6543], ["O", 0.4653, 0.4863, 0.8402], ["Sr", 0.9276, 0.5712, 0.94], ["O", 0.1079, 0.0847, 0.7036], ["O", 0.0375, 0.5383, 0.5694], ["Sr", 0.2173, 0.2227, 0.6603], ["O", 0.867, 0.9125, 0.8524], ["O", 0.8401, 0.3891, 0.6851], ["O", 0.4571, 0.0579, 0.6179], ["Sr", 0.4399, 0.8927, 0.6543], ["O", 0.5504, 0.3487, 0.8091], ["Si", 0.3118, 0.3158, 0.5811], ["O", 0.6317, 0.8342, 0.9622], ["O", 0.402, 0.9957, 0.8252], ["Sr", 0.0535, 0.918, 0.9466], ["O", 0.7935, 0.1179, 0.8488], ["Sr", 0.3823, 0.1513, 0.786], ["Sr", 0.8565, 0.2186, 0.653], ["Si", 0.1005, 0.6585, 0.8213], ["O", 0.1817, 0.0334, 0.8161], ["O", 0.9591, 0.1291, 0.9157], ["Sr", 0.6611, 0.6749, 0.8635], ["O", 0.0077, 0.1781, 0.9786], ["Sr", 0.3803, 0.806, 0.9501], ["Sr", 0.171, 0.9159, 0.7016], ["Sr", 0.1062, 0.6873, 0.8835], ["O", 0.5107, 0.8647, 0.9096], ["O", 0.3216, 0.6596, 0.6716], ["O", 0.1761, 0.8135, 0.5683], ["O", 0.9591, 0.2386, 0.6089], ["Si", 0.5352, 0.9912, 0.6011], ["O", 0.9365, 0.8011, 0.6752], ["Si", 0.5464, 0.4914, 0.814], ["Sr", 0.7231, 0.0513, 0.9335], ["Sr", 0.1917, 0.2869, 0.9389], ["O", 0.2987, 0.4274, 0.6912], ["O", 0.2856, 0.1932, 0.9116], ["O", 0.3122, 0.659, 0.5713], ["Sr", 0.5262, 0.9961, 0.8679], ["O", 0.0352, 0.9867, 0.5727], ["Sr", 0.2708, 0.5253, 0.841], ["Si", 0.9449, 0.3849, 0.7069], ["O", 0.8361, 0.6942, 0.9638], ["Si", 0.7744, 0.9718, 0.837], ["O", 0.0087, 0.7973, 0.9088], ["O", 0.9254, 0.226, 0.7043], ["Si", 0.2536, 0.9713, 0.8357], ["O", 0.7204, 0.4918, 0.5615], ["O", 0.8475, 0.378, 0.9753], ["O", 0.679, 0.5458, 0.6226], ["Sr", 0.0632, 0.023, 0.8859], ["O", 0.1844, 0.413, 0.7986], ["Sr", 0.4821, 0.8598, 0.8004], ["O", 0.1231, 0.393, 0.6541], ["O", 0.9177, 0.4095, 0.7359], ["Si", 0.8308, 0.2505, 0.597], ["Si", 0.4042, 0.9257, 0.7396], ["O", 0.2556, 0.1261, 0.9666], ["O", 0.1779, 0.3197, 0.5697], ["Sr", 0.8295, 0.5665, 0.6554], ["Sr", 0.5732, 0.3274, 0.6012], ["O", 0.2922, 0.5136, 0.7534], ["Sr", 0.9534, 0.2712, 0.881], ["O", 0.4239, 0.9802, 0.7687], ["O", 0.4629, 0.5235, 0.7907], ["O", 0.0397, 0.5351, 0.8429], ["Sr", 0.2138, 0.9785, 0.6014], ["O", 0.2565, 0.778, 0.7352], ["O", 0.8971, 0.4523, 0.8976], ["O", 0.4087, 0.0413, 0.7193], ["O", 0.5059, 0.8459, 0.614], ["O", 0.5223, 0.0488, 0.9636], ["Sr", 0.7802, 0.4253, 0.829], ["Sr", 0.3926, 0.6668, 0.718], ["Sr", 0.865, 0.9816, 0.692], ["Sr", 0.1636, 0.4511, 0.6094], ["O", 0.446, 0.4545, 0.9629], ["O", 0.1269, 0.8007, 0.8377], ["Sr", 0.3837, 0.2915, 0.8709], ["Si", 0.4017, 0.7046, 0.8981], ["O", 0.705, 0.0948, 0.6067], ["Sr", 0.9239, 0.8215, 0.8108], ["O", 0.8221, 0.2539, 0.5665]]}, "structure_after_r2scan": {"lattice_angstrom": [[9.567, 5.524, 0.0], [-9.567, 5.524, 0.0], [0.0, 0.0, 52.389]], "sites_fractional": [["Ga", 0.0087, 0.5014, 0.5343], ["Ga", 0.1653, 0.8305, 0.5333], ["Ga", 0.0044, 0.9965, 0.5389], ["Ga", 0.1675, 0.3291, 0.5342], ["Ga", 0.3376, 0.6661, 0.5353], ["Ga", 0.3353, 0.1654, 0.5347], ["Ga", 0.4998, 0.495, 0.5363], ["Ga", 0.6742, 0.8322, 0.5385], ["Ga", 0.5022, 0.9993, 0.5364], ["Ga", 0.6797, 0.3492, 0.5353], ["Ga", 0.8188, 0.6428, 0.5342], ["Ga", 0.8321, 0.1747, 0.5353], ["N", 0.1741, 0.6683, 0.5219], ["N", 0.3346, 0.999, 0.5236], ["N", 0.1674, 0.1618, 0.523], ["N", 0.3353, 0.4989, 0.5233], ["N", 0.5066, 0.8338, 0.5246], ["N", 0.5029, 0.3322, 0.5233], ["N", 0.6633, 0.662, 0.5235], ["N", 0.8378, 0.0054, 0.5257], ["N", 0.6632, 0.1701, 0.5235], ["N", 0.8465, 0.498, 0.5202], ["N", 0.9909, 0.8222, 0.5246], ["N", 0.0044, 0.3334, 0.523], ["Ga", 0.1676, 0.6665, 0.4854], ["Ga", 0.3343, 0.0005, 0.4861], ["Ga", 0.1661, 0.1653, 0.4861], ["Ga", 0.3339, 0.5003, 0.4861], ["Ga", 0.5014, 0.8335, 0.4869], ["Ga", 0.5005, 0.3335, 0.4861], ["Ga", 0.6656, 0.6664, 0.4863], ["Ga", 0.8343, 0.0008, 0.4875], ["Ga", 0.6658, 0.1673, 0.4863], ["Ga", 0.835, 0.4998, 0.4845], ["Ga", 0.998, 0.832, 0.4867], ["Ga", 0.0005, 0.3335, 0.4859], ["N", 0.0, 0.5, 0.4738], ["N", 0.1667, 0.8333, 0.4738], ["N", 0.0, 0.0, 0.4738], ["N", 0.1667, 0.3333, 0.4738], ["N", 0.3333, 0.6667, 0.4738], ["N", 0.3333, 0.1667, 0.4738], ["N", 0.5, 0.5, 0.4738], ["N", 0.6667, 0.8333, 0.4738], ["N", 0.5, 0.0, 0.4738], ["N", 0.6667, 0.3333, 0.4738], ["N", 0.8333, 0.6667, 0.4738], ["N", 0.8333, 0.1667, 0.4738], ["Ga", 0.0, 0.5, 0.4364], ["Ga", 0.1667, 0.8333, 0.4364], ["Ga", 0.0, 0.0, 0.4364], ["Ga", 0.1667, 0.3333, 0.4364], ["Ga", 0.3333, 0.6667, 0.4364], ["Ga", 0.3333, 0.1667, 0.4364], ["Ga", 0.5, 0.5, 0.4364], ["Ga", 0.6667, 0.8333, 0.4364], ["Ga", 0.5, 0.0, 0.4364], ["Ga", 0.6667, 0.3333, 0.4364], ["Ga", 0.8333, 0.6667, 0.4364], ["Ga", 0.8333, 0.1667, 0.4364], ["N", 0.1667, 0.6667, 0.4242], ["N", 0.3333, 1.0, 0.4242], ["N", 0.1667, 0.1667, 0.4242], ["N", 0.3333, 0.5, 0.4242], ["N", 0.5, 0.8333, 0.4242], ["N", 0.5, 0.3333, 0.4242], ["N", 0.6667, 0.6667, 0.4242], ["N", 0.8333, 1.0, 0.4242], ["N", 0.6667, 0.1667, 0.4242], ["N", 0.8333, 0.5, 0.4242], ["N", 0.0, 0.8333, 0.4242], ["N", 1.0, 0.3333, 0.4242], ["Ga", 0.1667, 0.6667, 0.3868], ["Ga", 0.3333, 1.0, 0.3868], ["Ga", 0.1667, 0.1667, 0.3868], ["Ga", 0.3333, 0.5, 0.3868], ["Ga", 0.5, 0.8333, 0.3868], ["Ga", 0.5, 0.3333, 0.3868], ["Ga", 0.6667, 0.6667, 0.3868], ["Ga", 0.8333, 1.0, 0.3868], ["Ga", 0.6667, 0.1667, 0.3868], ["Ga", 0.8333, 0.5, 0.3868], ["Ga", 0.0, 0.8333, 0.3868], ["Ga", 1.0, 0.3333, 0.3868], ["N", 0.0, 0.5, 0.3746], ["N", 0.1667, 0.8333, 0.3746], ["N", 0.0, 0.0, 0.3746], ["N", 0.1667, 0.3333, 0.3746], ["N", 0.3333, 0.6667, 0.3746], ["N", 0.3333, 0.1667, 0.3746], ["N", 0.5, 0.5, 0.3746], ["N", 0.6667, 0.8333, 0.3746], ["N", 0.5, 0.0, 0.3746], ["N", 0.6667, 0.3333, 0.3746], ["N", 0.8333, 0.6667, 0.3746], ["N", 0.8333, 0.1667, 0.3746], ["Ga", 0.0, 0.5, 0.3373], ["Ga", 0.1667, 0.8333, 0.3373], ["Ga", 0.0, 0.0, 0.3373], ["Ga", 0.1667, 0.3333, 0.3373], ["Ga", 0.3333, 0.6667, 0.3373], ["Ga", 0.3333, 0.1667, 0.3373], ["Ga", 0.5, 0.5, 0.3373], ["Ga", 0.6667, 0.8333, 0.3373], ["Ga", 0.5, 0.0, 0.3373], ["Ga", 0.6667, 0.3333, 0.3373], ["Ga", 0.8333, 0.6667, 0.3373], ["Ga", 0.8333, 0.1667, 0.3373], ["N", 0.1667, 0.6667, 0.325], ["N", 0.3333, 1.0, 0.325], ["N", 0.1667, 0.1667, 0.325], ["N", 0.3333, 0.5, 0.325], ["N", 0.5, 0.8333, 0.325], ["N", 0.5, 0.3333, 0.325], ["N", 0.6667, 0.6667, 0.325], ["N", 0.8333, 1.0, 0.325], ["N", 0.6667, 0.1667, 0.325], ["N", 0.8333, 0.5, 0.325], ["N", 0.0, 0.8333, 0.325], ["N", 1.0, 0.3333, 0.325], ["H", 0.3333, 1.0, 0.3056], ["H", 0.1667, 0.1667, 0.3056], ["H", 0.3333, 0.5, 0.3056], ["H", 0.5, 0.8333, 0.3056], ["H", 0.6667, 0.6667, 0.3056], ["H", 0.6667, 0.1667, 0.3056], ["H", 0.8333, 0.5, 0.3056], ["H", 0.0, 0.8333, 0.3056], ["H", 1.0, 0.3333, 0.3056], ["Ga", 0.9799, 0.4911, 0.0014], ["Ga", 0.1652, 0.8316, 0.998], ["Ga", 0.0029, 0.0223, 0.0024], ["Ga", 0.1504, 0.319, 0.0029], ["Ga", 0.3269, 0.6619, 0.0081], ["Ga", 0.3255, 0.1603, 0.9986], ["Ga", 0.4929, 0.4895, 0.9963], ["Ga", 0.6574, 0.8311, 0.9964], ["Ga", 0.5057, 0.016, 0.998], ["Ga", 0.692, 0.3423, 0.9996], ["Ga", 0.8299, 0.6787, 0.9982], ["Ga", 0.8504, 0.1744, 0.0003], ["N", 0.1564, 0.6596, 0.012], ["N", 0.3322, 0.9972, 0.0116], ["N", 0.1734, 0.1714, 0.0156], ["N", 0.326, 0.4918, 0.0112], ["N", 0.4932, 0.836, 0.0111], ["N", 0.5066, 0.3277, 0.0093], ["N", 0.6549, 0.6642, 0.0105], ["N", 0.823, 0.9944, 0.0123], ["N", 0.6774, 0.1699, 0.0119], ["N", 0.8323, 0.5181, 0.0142], ["N", 0.0026, 0.8465, 0.0104], ["N", 0.0002, 0.341, 0.015], ["Ga", 0.1626, 0.666, 0.0501], ["Ga", 0.3332, 0.9998, 0.0486], ["Ga", 0.1681, 0.1664, 0.0513], ["Ga", 0.3333, 0.4964, 0.0499], ["Ga", 0.5028, 0.8372, 0.0493], ["Ga", 0.5013, 0.3321, 0.0478], ["Ga", 0.6652, 0.6662, 0.048], ["Ga", 0.831, 0.9986, 0.0495], ["Ga", 0.668, 0.1672, 0.0492], ["Ga", 0.8321, 0.5024, 0.0503], ["Ga", 1.0, 0.8346, 0.0485], ["Ga", 0.9996, 0.3341, 0.0511], ["N", 0.0, 0.5, 0.0618], ["N", 0.1667, 0.8333, 0.0618], ["N", 0.0, 0.0, 0.0618], ["N", 0.1667, 0.3333, 0.0618], ["N", 0.3333, 0.6667, 0.0618], ["N", 0.3333, 0.1667, 0.0618], ["N", 0.5, 0.5, 0.0618], ["N", 0.6667, 0.8333, 0.0618], ["N", 0.5, 0.0, 0.0618], ["N", 0.6667, 0.3333, 0.0618], ["N", 0.8333, 0.6667, 0.0618], ["N", 0.8333, 0.1667, 0.0618], ["Ga", 0.0, 0.5, 0.0991], ["Ga", 0.1667, 0.8333, 0.0991], ["Ga", 0.0, 0.0, 0.0991], ["Ga", 0.1667, 0.3333, 0.0991], ["Ga", 0.3333, 0.6667, 0.0991], ["Ga", 0.3333, 0.1667, 0.0991], ["Ga", 0.5, 0.5, 0.0991], ["Ga", 0.6667, 0.8333, 0.0991], ["Ga", 0.5, 0.0, 0.0991], ["Ga", 0.6667, 0.3333, 0.0991], ["Ga", 0.8333, 0.6667, 0.0991], ["Ga", 0.8333, 0.1667, 0.0991], ["N", 0.1667, 0.6667, 0.1114], ["N", 0.3333, 1.0, 0.1114], ["N", 0.1667, 0.1667, 0.1114], ["N", 0.3333, 0.5, 0.1114], ["N", 0.5, 0.8333, 0.1114], ["N", 0.5, 0.3333, 0.1114], ["N", 0.6667, 0.6667, 0.1114], ["N", 0.8333, 1.0, 0.1114], ["N", 0.6667, 0.1667, 0.1114], ["N", 0.8333, 0.5, 0.1114], ["N", 0.0, 0.8333, 0.1114], ["N", 1.0, 0.3333, 0.1114], ["Ga", 0.1667, 0.6667, 0.1487], ["Ga", 0.3333, 1.0, 0.1487], ["Ga", 0.1667, 0.1667, 0.1487], ["Ga", 0.3333, 0.5, 0.1487], ["Ga", 0.5, 0.8333, 0.1487], ["Ga", 0.5, 0.3333, 0.1487], ["Ga", 0.6667, 0.6667, 0.1487], ["Ga", 0.8333, 1.0, 0.1487], ["Ga", 0.6667, 0.1667, 0.1487], ["Ga", 0.8333, 0.5, 0.1487], ["Ga", 0.0, 0.8333, 0.1487], ["Ga", 1.0, 0.3333, 0.1487], ["N", 0.0, 0.5, 0.1609], ["N", 0.1667, 0.8333, 0.1609], ["N", 0.0, 0.0, 0.1609], ["N", 0.1667, 0.3333, 0.1609], ["N", 0.3333, 0.6667, 0.1609], ["N", 0.3333, 0.1667, 0.1609], ["N", 0.5, 0.5, 0.1609], ["N", 0.6667, 0.8333, 0.1609], ["N", 0.5, 0.0, 0.1609], ["N", 0.6667, 0.3333, 0.1609], ["N", 0.8333, 0.6667, 0.1609], ["N", 0.8333, 0.1667, 0.1609], ["Ga", 0.0, 0.5, 0.1983], ["Ga", 0.1667, 0.8333, 0.1983], ["Ga", 0.0, 0.0, 0.1983], ["Ga", 0.1667, 0.3333, 0.1983], ["Ga", 0.3333, 0.6667, 0.1983], ["Ga", 0.3333, 0.1667, 0.1983], ["Ga", 0.5, 0.5, 0.1983], ["Ga", 0.6667, 0.8333, 0.1983], ["Ga", 0.5, 0.0, 0.1983], ["Ga", 0.6667, 0.3333, 0.1983], ["Ga", 0.8333, 0.6667, 0.1983], ["Ga", 0.8333, 0.1667, 0.1983], ["N", 0.1667, 0.6667, 0.2105], ["N", 0.3333, 1.0, 0.2105], ["N", 0.1667, 0.1667, 0.2105], ["N", 0.3333, 0.5, 0.2105], ["N", 0.5, 0.8333, 0.2105], ["N", 0.5, 0.3333, 0.2105], ["N", 0.6667, 0.6667, 0.2105], ["N", 0.8333, 1.0, 0.2105], ["N", 0.6667, 0.1667, 0.2105], ["N", 0.8333, 0.5, 0.2105], ["N", 0.0, 0.8333, 0.2105], ["N", 1.0, 0.3333, 0.2105], ["H", 0.3333, 1.0, 0.23], ["H", 0.1667, 0.1667, 0.23], ["H", 0.3333, 0.5, 0.23], ["H", 0.5, 0.8333, 0.23], ["H", 0.6667, 0.6667, 0.23], ["H", 0.6667, 0.1667, 0.23], ["H", 0.8333, 0.5, 0.23], ["H", 0.0, 0.8333, 0.23], ["H", 1.0, 0.3333, 0.23], ["Sr", 0.8897, 0.6156, 0.5955], ["O", 0.9659, 0.0296, 0.6498], ["O", 0.2636, 0.636, 0.9169], ["O", 0.5372, 0.9031, 0.7312], ["Sr", 0.8732, 0.9823, 0.6012], ["O", 0.2419, 0.6923, 0.8076], ["O", 0.2764, 0.0375, 0.8639], ["O", 0.1555, 0.7856, 0.9643], ["O", 0.1516, 0.2839, 0.8588], ["O", 0.6078, 0.8599, 0.8388], ["Sr", 0.4674, 0.2232, 0.9387], ["Si", 0.1816, 0.6807, 0.5798], ["O", 0.3452, 0.7328, 0.8706], ["O", 0.2641, 0.2749, 0.7696], ["Sr", 0.6244, 0.6334, 0.937], ["O", 0.8333, 0.9942, 0.8069], ["Si", 0.2175, 0.4958, 0.6764], ["O", 0.4534, 0.4607, 0.5717], ["Sr", 0.5473, 0.6552, 0.602], ["O", 0.6686, 0.4125, 0.8697], ["O", 0.6977, 0.8143, 0.5722], ["O", 0.961, 0.8206, 0.6237], ["O", 0.4857, 0.6228, 0.8965], ["Si", 0.007, 0.9041, 0.6506], ["O", 0.7062, 0.6174, 0.8184], ["Si", 0.7227, 0.379, 0.8966], ["O", 0.8113, 0.3667, 0.6125], ["O", 0.3099, 0.3126, 0.6119], ["O", 0.6702, 0.0233, 0.6743], ["O", 0.6764, 0.4434, 0.9208], ["Sr", 0.1074, 0.5784, 0.764], ["O", 0.5018, 0.0026, 0.5713], ["Si", 0.301, 0.432, 0.7779], ["O", 0.1567, 0.6769, 0.61], ["Sr", 0.0746, 0.1894, 0.817], ["Sr", 0.6588, 0.1411, 0.7104], ["O", 0.6551, 0.2084, 0.901], ["O", 0.1128, 0.5018, 0.6989], ["O", 0.978, 0.6302, 0.8003], ["Sr", 0.154, 0.2782, 0.727], ["O", 0.3413, 0.1907, 0.5708], ["O", 0.1774, 0.9777, 0.6542], ["O", 0.4626, 0.4891, 0.8396], ["Sr", 0.925, 0.5722, 0.9395], ["O", 0.1016, 0.081, 0.7035], ["O", 0.0379, 0.5406, 0.5692], ["Sr", 0.2138, 0.2203, 0.6604], ["O", 0.865, 0.9169, 0.8518], ["O", 0.8396, 0.391, 0.6847], ["O", 0.4557, 0.0582, 0.6177], ["Sr", 0.4421, 0.8935, 0.6542], ["O", 0.5494, 0.352, 0.8086], ["Si", 0.3124, 0.3151, 0.5809], ["O", 0.6319, 0.8365, 0.9622], ["O", 0.3992, 0.9995, 0.8243], ["Sr", 0.0544, 0.9193, 0.9463], ["O", 0.7933, 0.1231, 0.8477], ["Sr", 0.3813, 0.1536, 0.7858], ["Sr", 0.8602, 0.2205, 0.6527], ["Si", 0.0997, 0.6639, 0.8211], ["O", 0.1792, 0.0364, 0.8157], ["O", 0.9559, 0.1316, 0.9151], ["Sr", 0.6571, 0.6804, 0.8626], ["O", 0.008, 0.1781, 0.978], ["Sr", 0.3803, 0.8101, 0.95], ["Sr", 0.1649, 0.9119, 0.7013], ["Sr", 0.105, 0.6897, 0.8833], ["O", 0.5105, 0.8693, 0.9092], ["O", 0.3284, 0.658, 0.6709], ["O", 0.1788, 0.816, 0.5684], ["O", 0.9585, 0.2383, 0.6081], ["Si", 0.5336, 0.9915, 0.6009], ["O", 0.9272, 0.8, 0.675], ["Si", 0.5446, 0.4942, 0.8135], ["Sr", 0.7207, 0.0563, 0.9331], ["Sr", 0.1836, 0.285, 0.9386], ["O", 0.2974, 0.4244, 0.6911], ["O", 0.2802, 0.1937, 0.9115], ["O", 0.3119, 0.6591, 0.5711], ["Sr", 0.5257, 0.001, 0.8671], ["O", 0.0352, 0.9901, 0.5725], ["Sr", 0.2689, 0.5294, 0.8408], ["Si", 0.9472, 0.3894, 0.7063], ["O", 0.8359, 0.6963, 0.9637], ["Si", 0.7738, 0.9766, 0.8361], ["O", 0.0056, 0.7989, 0.9083], ["O", 0.9269, 0.2303, 0.704], ["Si", 0.2521, 0.9761, 0.8354], ["O", 0.7213, 0.4918, 0.5618], ["O", 0.8483, 0.3824, 0.9745], ["O", 0.6733, 0.5413, 0.6228], ["Sr", 0.0613, 0.0254, 0.8855], ["O", 0.1841, 0.4171, 0.7982], ["Sr", 0.4799, 0.8663, 0.7997], ["O", 0.1258, 0.393, 0.6535], ["O", 0.9219, 0.4183, 0.7351], ["Si", 0.8293, 0.2495, 0.5966], ["Si", 0.4052, 0.9278, 0.7381], ["O", 0.2561, 0.1279, 0.9665], ["O", 0.1792, 0.3201, 0.5695], ["Sr", 0.8169, 0.5647, 0.657], ["Sr", 0.5713, 0.3251, 0.6009], ["O", 0.2906, 0.5137, 0.7528], ["Sr", 0.9515, 0.2744, 0.8802], ["O", 0.4285, 0.9888, 0.7668], ["O", 0.4624, 0.5251, 0.7899], ["O", 0.039, 0.5402, 0.8426], ["Sr", 0.2104, 0.9797, 0.6016], ["O", 0.2575, 0.779, 0.7347], ["O", 0.8954, 0.4541, 0.8973], ["O", 0.4063, 0.0379, 0.7168], ["O", 0.5044, 0.8459, 0.6135], ["O", 0.5234, 0.0527, 0.9636], ["Sr", 0.7785, 0.4306, 0.8283], ["Sr", 0.3934, 0.6669, 0.7176], ["Sr", 0.8583, 0.9803, 0.6924], ["Sr", 0.1638, 0.45, 0.6088], ["O", 0.4493, 0.4559, 0.9627], ["O", 0.1258, 0.8057, 0.8376], ["Sr", 0.3828, 0.2974, 0.8713], ["Si", 0.4013, 0.7093, 0.8979], ["O", 0.7034, 0.0943, 0.6064], ["Sr", 0.9228, 0.8251, 0.8106], ["O", 0.8201, 0.2542, 0.5662]]}, "definitions": "The barrier for holes is the channel's valence edge less the insulator's, and that for electrons is the insulator's conduction edge less the channel's. By our own rule, the glass's valence edge passes over one filled level for every 20 anions, which in oxides usually puts it 0.2 to 0.7 eV under the highest, and with nitrogen can put it further. Its conduction edge passes over up to as many empty levels that are spread over fewer than ten atoms.", "run_times": ["r²SCAN and HSE06 on the channel's crystal (4 atoms): 11 s on 16 vCPUs (Intel Xeon).", "melt, quench and vibrations of the glass with PET-MAD, 6 runs (106 atoms): 1,825 to 1,887 s each on 4 vCPUs (AMD EPYC).", "r²SCAN relaxation of the glass in the DFT code, 6 runs (106 atoms): 138 to 912 s each on 16 vCPUs (AMD EPYC, Intel Xeon).", "levels of the glass in the DFT code, once with HSE06 and twice with dielectric-dependent PBE0, 6 runs (106 atoms): 237 to 476 s each on 16 vCPUs (AMD EPYC, Intel Xeon).", "melt and quench of the insulator on the channel with PET-MAD, 10 runs (292 atoms): 533 to 1,577 s each on 16 vCPUs (AMD EPYC, Intel Xeon).", "r²SCAN relaxation of the stack in the DFT code, 10 runs (382 atoms): 424 to 1,508 s each on 16 vCPUs (AMD EPYC, Intel Xeon)."]}